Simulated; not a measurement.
{"material": "amorphous Si₀.₈Ga₀.₂O₁.₉ on monolayer WS₂", "family": "amorphous insulators on monolayer channels", "design": {"channel": "WS2", "host": "Si", "guest": "Ga", "share": 0.2, "nitrogen": 0}, "what": "one periodic stack of amorphous Si₀.₈Ga₀.₂O₁.₉ and monolayer WS₂, with two interfaces", "formula": "Ga8W12H8O80S24Si32", "method": "A stack is periodic, with one perfect trigonal prismatic sheet of 12 formula units between the two faces of a film of the insulator. The film was melted and quenched alone by the learned potential PET-MAD, with every mass set to 25 u, and four hydrogens on each face, which extra anions balance (two H₂O in an oxide). Restraints kept it within 21 Å, the anions apart, and each hydrogen on an anion near its face. That potential, with D3's dispersion, laid the sheet on the film and set the stack's height. Then r²SCAN+rVV10 relaxed its atoms for up to about eight steps at Γ, and r²SCAN at one other k-point lined up the sheet and the film's middle by the potentials at their atoms. The insulator's edges are medians over 6 cells of the glass alone, which PET-MAD quenched and r²SCAN relaxed. They are from PBE0 with 1/ε∞ of exact exchange, in one snapshot of PET-MAD's zero-point and 300 K vibrations. The sheet is cut from the 2H crystal, as r²SCAN+rVV10 relaxes that. Its edges are the free sheet's in HSE06, each moved as spin–orbit coupling moves r²SCAN's. The code is our DFT code, but for the crystal, the spin–orbit shifts and the glass's ε∞, which are VASP's.", "check_against_measurements": {"summary": "This method failed its check, against 20 barriers for holes by photoemission on MoS₂ and WS₂ of one or more layers. A change of insulator was 1.31 eV off (root mean square), where 0.5 was allowed and predicting no change gives 1.28. The values were 1.0 eV off, and the worst, one each of TiO₂ and ZnO, 2.5 eV. Three changes of channel on silica were 0.95 eV off, against 0.57. Six conduction edges by internal photoemission were from 0.4 eV too low to 1.4 eV too high. These figures are from before hydrogen was tethered to the anions in the melt. The channel's gap, which the barrier for electrons subtracts, is unchecked, as are the density, the permittivity and the bonds.", "properties": {}}, "caveats": ["The barriers rest on the dipoles of the film's faces, which the potential and the assumed amount of hydrogen set, and the standard errors leave that out. The potential feels no long-range field, and nothing keeps a film unpolarised. So a stack's barriers are for the film's middle, between faces whose own can differ by 2 eV. An insulator that is grown on a sheet may meet it quite differently, and its screening of the sheet's gap isn't included.", "A stack has a gap if r²SCAN gives it over 0.3 eV at its one k-point. The others are averaged in, and the mean is unsound if they are the majority.", "By our own rule, a cell is partly crystallised if its cations' strongest Bragg peak is over half a perfect crystal's. Glassy ones have 0.15 to 0.4 of it, and some lie between.", "The hybrid's gaps of these glasses can miss those of real films by about 2 eV either way. Silica's is 9.9 eV against a measured 8.9 (Afanas'ev and Stesmans, 2000).", "The quick quench leaves defects in some films, such as molecules of water, or silicon with under four anions."], "against_photoemission": "This very pair wasn't compared. In the check's SiO₂ on monolayer WS₂, the barrier for holes is 0.97 eV above one group's measured value. In the check's SiO₂ on multilayer WS₂, the insulator's conduction edge over the channel's valence edge is 0.59 eV above one group's measured value, and the barrier for holes is 0.85 eV above one group's measured value. This design may miss by another amount.", "this_stack": {"electron_barrier_ev": 2.763, "hole_barrier_ev": 3.365, "r2scan_gap_at_one_k_point_ev": 0.025}, "mean_of_all_stacks": {"electron_barrier_ev": 1.771, "hole_barrier_ev": 4.358, "percent_with_a_gap": 93.75}, "partly_crystallised": false, "strongest_bragg_peak_of_the_cations": 0.26, "closest_pair_across_without_hydrogen": {"atoms": "S–O", "angstrom": 3.01}, "hydrogens_on_no_anion": 0, "oxygens_with_two_or_more_hydrogens": 0, "silicons_with_under_four_anions": 0, "quench_ps": 13.8, "structure_from_learned_potential": {"lattice_angstrom": [[10.97, 0.0, 0.0], [-5.485, 9.5, 0.0], [0.0, 0.0, 27.548]], "sites_fractional": [["W", 0.1467, 0.6639, 0.06], ["S", 0.8132, 0.3295, 0.003], ["S", 0.8133, 0.3308, 0.1168], ["W", 0.3121, 0.9965, 0.0593], ["S", 0.9808, 0.6644, 0.0028], ["S", 0.98, 0.6644, 0.1165], ["W", 0.1465, 0.1642, 0.0595], ["S", 0.8134, 0.8312, 0.0034], ["S", 0.8142, 0.8312, 0.1168], ["W", 0.3134, 0.4979, 0.0598], ["S", 0.98, 0.1645, 0.0036], ["S", 0.9809, 0.1654, 0.1165], ["W", 0.4796, 0.8302, 0.0607], ["S", 0.147, 0.4978, 0.003], ["S", 0.1472, 0.4979, 0.1169], ["W", 0.4794, 0.3311, 0.0588], ["S", 0.1459, 0.9971, 0.0026], ["S", 0.1462, 0.9974, 0.1157], ["W", 0.6467, 0.665, 0.0599], ["S", 0.3128, 0.331, 0.0025], ["S", 0.3126, 0.3303, 0.1156], ["W", 0.8137, 0.9974, 0.0604], ["S", 0.4802, 0.6651, 0.0033], ["S", 0.4801, 0.6639, 0.117], ["W", 0.6475, 0.1642, 0.0601], ["S", 0.3143, 0.8305, 0.0034], ["S", 0.313, 0.8318, 0.1169], ["W", 0.8148, 0.497, 0.0595], ["S", 0.4807, 0.1636, 0.0028], ["S", 0.4782, 0.164, 0.1151], ["W", 0.9797, 0.8303, 0.0597], ["S", 0.6476, 0.4985, 0.0027], ["S", 0.6478, 0.4978, 0.1151], ["W", 0.9803, 0.3318, 0.06], ["S", 0.6463, 0.9962, 0.0042], ["S", 0.6471, 0.998, 0.1171], ["Ga", 0.4691, 0.2544, 0.6536], ["Si", 0.4999, 0.8725, 0.2939], ["Si", 0.963, 0.3229, 0.2958], ["O", 0.809, 0.51, 0.5616], ["O", 0.2762, 0.5193, 0.469], ["O", 0.7958, 0.7316, 0.3254], ["O", 0.944, 0.7793, 0.5554], ["O", 0.8288, 0.0141, 0.9134], ["O", 0.9803, 0.1888, 0.7393], ["Si", 0.1188, 0.1697, 0.3376], ["O", 0.7518, 0.2087, 0.7411], ["O", 0.2778, 0.3089, 0.8315], ["O", 0.3717, 0.7672, 0.6188], ["O", 0.5789, 0.1868, 0.8073], ["O", 0.3571, 0.7697, 0.5064], ["Si", 0.9642, 0.5474, 0.3559], ["Si", 0.111, 0.9983, 0.2474], ["O", 0.8634, 0.1327, 0.654], ["O", 0.6757, 0.6985, 0.5453], ["O", 0.7166, 0.6028, 0.4619], ["O", 0.5688, 0.7535, 0.6732], ["O", 0.545, 0.7109, 0.4688], ["O", 0.5817, 0.8121, 0.8886], ["O", 0.3738, 0.7413, 0.4103], ["O", 0.4473, 0.7634, 0.805], ["Si", 0.1854, 0.118, 0.6248], ["Si", 0.4039, 0.695, 0.6634], ["Si", 0.6791, 0.1637, 0.8443], ["O", 0.1759, 0.2699, 0.5157], ["O", 0.5703, 0.2724, 0.2804], ["O", 0.0069, 0.2083, 0.3122], ["O", 0.0774, 0.344, 0.6113], ["O", 0.6898, 0.4136, 0.7491], ["Ga", 0.5816, 0.4497, 0.2642], ["Si", 0.2837, 0.6861, 0.3607], ["O", 0.7953, 0.7855, 0.6291], ["O", 0.3182, 0.5249, 0.6574], ["O", 0.0764, 0.4325, 0.2568], ["Si", 0.4309, 0.7273, 0.862], ["O", 0.3442, 0.7212, 0.7145], ["Si", 0.7255, 0.7789, 0.6805], ["Si", 0.9226, 0.3008, 0.7394], ["O", 0.7248, 0.6574, 0.7146], ["O", 0.2546, 0.0225, 0.2208], ["Si", 0.8693, 0.6945, 0.2835], ["Si", 0.6901, 0.9789, 0.8825], ["O", 0.4361, 0.4564, 0.2891], ["O", 0.0864, 0.3699, 0.8584], ["O", 0.5807, 0.7996, 0.3147], ["O", 0.5123, 0.5621, 0.377], ["O", 0.9556, 0.8022, 0.4199], ["O", 0.9698, 0.4092, 0.7844], ["O", 0.9389, 0.3913, 0.3442], ["Si", 0.6466, 0.177, 0.2673], ["Si", 0.7416, 0.4032, 0.6058], ["O", 0.2979, 0.5097, 0.5632], ["O", 0.9716, 0.3883, 0.6893], ["O", 0.1929, 0.7174, 0.7873], ["O", 0.8226, 0.9228, 0.7108], ["O", 0.1409, 0.049, 0.5736], ["O", 0.5845, 0.0438, 0.3029], ["Si", 0.3798, 0.4712, 0.342], ["Si", 0.8723, 0.6448, 0.4414], ["Si", 0.6746, 0.4963, 0.7012], ["O", 0.8151, 0.2532, 0.2651], ["Ga", 0.66, 0.7422, 0.3605], ["O", 0.8139, 0.3084, 0.8622], ["Si", 0.9584, 0.6427, 0.5432], ["O", 0.7703, 0.4871, 0.6578], ["Ga", 0.2738, 0.6971, 0.563], ["O", 0.8711, 0.9768, 0.5593], ["Si", 0.603, 0.6176, 0.495], ["O", 0.0373, 0.0592, 0.2094], ["O", 0.963, 0.6283, 0.4848], ["O", 0.4748, 0.8442, 0.2351], ["O", 0.283, 0.2921, 0.6196], ["Ga", 0.0412, 0.0821, 0.5265], ["O", 0.3253, 0.784, 0.8852], ["O", 0.1647, 0.0971, 0.2949], ["Si", 0.2456, 0.4164, 0.6136], ["O", 0.9798, 0.0184, 0.4674], ["O", 0.3019, 0.086, 0.6508], ["O", 0.2853, 0.5499, 0.3374], ["Si", 0.3069, 0.6769, 0.7696], ["O", 0.5117, 0.4152, 0.6856], ["Si", 0.9356, 0.0783, 0.6932], ["O", 0.5764, 0.2936, 0.6007], ["Si", 0.6279, 0.2447, 0.7508], ["O", 0.5015, 0.1639, 0.7124], ["O", 0.7699, 0.8822, 0.4024], ["O", 0.8579, 0.537, 0.3982], ["O", 0.1348, 0.8905, 0.866], ["Ga", 0.1425, 0.7402, 0.847], ["Ga", 0.4311, 0.1636, 0.2245], ["Si", 0.9321, 0.2967, 0.6388], ["O", 0.4757, 0.3468, 0.206], ["O", 0.8231, 0.3143, 0.6068], ["Si", 0.2425, 0.4348, 0.8346], ["O", 0.1248, 0.6452, 0.3736], ["O", 0.573, 0.1237, 0.2132], ["O", 0.0709, 0.0824, 0.6684], ["O", 0.2586, 0.5117, 0.7825], ["Si", 0.9314, 0.9384, 0.4171], ["O", 0.0914, 0.6447, 0.5687], ["O", 0.3527, 0.5608, 0.8718], ["O", 0.014, 0.5671, 0.8667], ["O", 0.4631, 0.4634, 0.5065], ["Si", 0.9714, 0.4182, 0.843], ["Si", 0.2987, 0.426, 0.5099], ["Ga", 0.291, 0.9957, 0.7175], ["O", 0.2591, 0.3088, 0.3576], ["O", 0.0409, 0.0503, 0.3773], ["O", 0.3473, 0.811, 0.3209], ["Si", 0.8221, 0.8159, 0.5707], ["O", 0.7501, 0.5879, 0.2441], ["O", 0.9979, 0.8335, 0.2562], ["O", 0.603, 0.0665, 0.8939], ["Si", 0.3883, 0.6893, 0.4634], ["O", 0.9416, 0.6083, 0.3055], ["O", 0.733, 0.0515, 0.8284], ["H", 0.4976, 0.929, 0.2171], ["H", 0.9684, 0.0765, 0.2245], ["H", 0.1708, 0.4889, 0.2693], ["H", 0.536, 0.3808, 0.1777], ["H", 0.3748, 0.8833, 0.8938], ["H", 0.9131, 0.0976, 0.9031], ["H", 0.3562, 0.3255, 0.8114], ["H", 0.1468, 0.9525, 0.8393]]}, "structure_after_r2scan": {"lattice_angstrom": [[10.97, 0.0, 0.0], [-5.485, 9.5, 0.0], [0.0, 0.0, 27.548]], "sites_fractional": [["W", 0.0901, 0.6416, 0.0577], ["S", 0.7568, 0.3084, 0.0005], ["S", 0.756, 0.3093, 0.1147], ["W", 0.2567, 0.9756, 0.0573], ["S", 0.9246, 0.6431, 0.0003], ["S", 0.9234, 0.6426, 0.1145], ["W", 0.09, 0.1412, 0.0579], ["S", 0.7561, 0.8096, 0.0006], ["S", 0.7568, 0.8092, 0.1147], ["W", 0.2575, 0.4763, 0.0578], ["S", 0.9238, 0.1438, 0.0014], ["S", 0.9239, 0.1429, 0.115], ["W", 0.4217, 0.8084, 0.0582], ["S", 0.09, 0.4753, 0.0009], ["S", 0.0903, 0.4758, 0.1149], ["W", 0.4223, 0.309, 0.0571], ["S", 0.0898, 0.9756, 0.0004], ["S", 0.0899, 0.9744, 0.1143], ["W", 0.5901, 0.643, 0.0574], ["S", 0.2557, 0.3088, 0.0006], ["S", 0.2567, 0.3087, 0.1147], ["W", 0.7575, 0.9765, 0.0579], ["S", 0.423, 0.6429, 0.0007], ["S", 0.4237, 0.6423, 0.1149], ["W", 0.5904, 0.1415, 0.0576], ["S", 0.2564, 0.8083, 0.0007], ["S", 0.2556, 0.8092, 0.1149], ["W", 0.7587, 0.4765, 0.057], ["S", 0.4237, 0.1421, 0.0004], ["S", 0.4229, 0.1419, 0.1138], ["W", 0.9224, 0.809, 0.0573], ["S", 0.5904, 0.4762, 0.0004], ["S", 0.5919, 0.477, 0.1129], ["W", 0.9226, 0.3095, 0.058], ["S", 0.5885, 0.9735, 0.0015], ["S", 0.5901, 0.9755, 0.1148], ["Ga", 0.4546, 0.3125, 0.6444], ["Si", 0.5035, 0.8632, 0.2936], ["Si", 0.9592, 0.315, 0.2989], ["O", 0.8337, 0.5299, 0.5745], ["O", 0.2841, 0.5133, 0.4677], ["O", 0.7918, 0.7149, 0.3314], ["O", 0.96, 0.7908, 0.5557], ["O", 0.905, 0.9925, 0.9026], ["O", 0.9771, 0.1869, 0.7392], ["Si", 0.1141, 0.1614, 0.3409], ["O", 0.7516, 0.216, 0.742], ["O", 0.3272, 0.3598, 0.7882], ["O", 0.4109, 0.7833, 0.6076], ["O", 0.6497, 0.2198, 0.827], ["O", 0.3544, 0.7678, 0.4988], ["Si", 0.9694, 0.5443, 0.3587], ["Si", 0.1038, 0.9908, 0.2505], ["O", 0.8593, 0.1264, 0.654], ["O", 0.6867, 0.7023, 0.5483], ["O", 0.7206, 0.5976, 0.4659], ["O", 0.5705, 0.7309, 0.6707], ["O", 0.5508, 0.7086, 0.4715], ["O", 0.6579, 0.8363, 0.8686], ["O", 0.3881, 0.7333, 0.4061], ["O", 0.5079, 0.8127, 0.7885], ["Si", 0.1866, 0.1215, 0.631], ["Si", 0.4195, 0.712, 0.6564], ["Si", 0.7665, 0.2017, 0.8566], ["O", 0.1838, 0.2681, 0.5187], ["O", 0.564, 0.2592, 0.2837], ["O", 0.0014, 0.199, 0.3158], ["O", 0.065, 0.341, 0.6092], ["O", 0.6847, 0.4126, 0.7612], ["Ga", 0.5767, 0.4338, 0.2666], ["Si", 0.2865, 0.6776, 0.3589], ["O", 0.8087, 0.7762, 0.6325], ["O", 0.3035, 0.5419, 0.6558], ["O", 0.0744, 0.4232, 0.2603], ["Si", 0.5064, 0.7601, 0.8434], ["O", 0.3781, 0.7815, 0.702], ["Si", 0.7304, 0.7699, 0.6822], ["Si", 0.9227, 0.3013, 0.7402], ["O", 0.7295, 0.6547, 0.7199], ["O", 0.2453, 0.0078, 0.2245], ["Si", 0.866, 0.6852, 0.2871], ["Si", 0.7776, 0.9987, 0.8762], ["O", 0.4348, 0.4447, 0.2926], ["O", 0.1612, 0.4098, 0.8443], ["O", 0.5835, 0.7917, 0.317], ["O", 0.5061, 0.5513, 0.3808], ["O", 0.962, 0.8005, 0.4271], ["O", 0.9812, 0.413, 0.7839], ["O", 0.9387, 0.3865, 0.3473], ["Si", 0.6428, 0.1677, 0.269], ["Si", 0.7415, 0.41, 0.6122], ["O", 0.2929, 0.5107, 0.5624], ["O", 0.9692, 0.3842, 0.6888], ["O", 0.2686, 0.8144, 0.7808], ["O", 0.8165, 0.9178, 0.7115], ["O", 0.1598, 0.0606, 0.5787], ["O", 0.584, 0.033, 0.3039], ["Si", 0.3759, 0.4593, 0.3445], ["Si", 0.8775, 0.6401, 0.446], ["Si", 0.6716, 0.4889, 0.7123], ["O", 0.812, 0.247, 0.268], ["Ga", 0.6544, 0.7294, 0.3637], ["O", 0.9009, 0.3485, 0.8733], ["Si", 0.9739, 0.6517, 0.5476], ["O", 0.756, 0.4674, 0.668], ["Ga", 0.2893, 0.7078, 0.5575], ["O", 0.885, 0.9806, 0.5668], ["Si", 0.61, 0.6182, 0.4987], ["O", 0.038, 0.0604, 0.2131], ["O", 0.9635, 0.6184, 0.4902], ["O", 0.4888, 0.8375, 0.2348], ["O", 0.2794, 0.305, 0.6256], ["Ga", 0.0494, 0.0809, 0.5303], ["O", 0.4002, 0.8043, 0.8742], ["O", 0.1578, 0.0855, 0.2992], ["Si", 0.2325, 0.4264, 0.6136], ["O", 0.9723, 0.0139, 0.4725], ["O", 0.3213, 0.12, 0.6591], ["O", 0.2822, 0.5377, 0.3368], ["Si", 0.3571, 0.7453, 0.759], ["O", 0.5044, 0.4138, 0.6989], ["Si", 0.9291, 0.074, 0.6947], ["O", 0.5758, 0.3326, 0.599], ["Si", 0.6387, 0.2474, 0.7687], ["O", 0.4856, 0.1474, 0.7461], ["O", 0.7688, 0.869, 0.4065], ["O", 0.8667, 0.5367, 0.4023], ["O", 0.2176, 0.925, 0.8798], ["Ga", 0.2175, 0.7891, 0.8451], ["Ga", 0.4221, 0.148, 0.2273], ["Si", 0.9205, 0.2895, 0.6394], ["O", 0.464, 0.3303, 0.21], ["O", 0.7995, 0.2999, 0.6112], ["Si", 0.3018, 0.4803, 0.8106], ["O", 0.1312, 0.6405, 0.3757], ["O", 0.5683, 0.1154, 0.2149], ["O", 0.0683, 0.0782, 0.6719], ["O", 0.2841, 0.5766, 0.7688], ["Si", 0.9315, 0.9318, 0.4217], ["O", 0.1119, 0.6608, 0.5717], ["O", 0.4332, 0.5918, 0.8451], ["O", 0.0915, 0.609, 0.8557], ["O", 0.4692, 0.4658, 0.5124], ["Si", 0.0369, 0.4507, 0.8396], ["Si", 0.3039, 0.4252, 0.5108], ["Ga", 0.3292, 0.0162, 0.716], ["O", 0.2545, 0.2993, 0.3613], ["O", 0.0378, 0.0456, 0.3825], ["O", 0.3467, 0.7984, 0.3178], ["Si", 0.8334, 0.8169, 0.5743], ["O", 0.7456, 0.576, 0.249], ["O", 0.9855, 0.8274, 0.2594], ["O", 0.7063, 0.0874, 0.9022], ["Si", 0.395, 0.6838, 0.4602], ["O", 0.9469, 0.6068, 0.3088], ["O", 0.822, 0.1031, 0.8286], ["H", 0.5063, 0.9214, 0.2173], ["H", 0.986, 0.0985, 0.229], ["H", 0.1692, 0.4759, 0.2729], ["H", 0.5116, 0.3662, 0.1793], ["H", 0.4453, 0.885, 0.8956], ["H", 0.9961, 0.0762, 0.9026], ["H", 0.3819, 0.3769, 0.7587], ["H", 0.2467, 0.0102, 0.8616]]}, "definitions": "The barrier for holes is the channel's valence edge less the insulator's, and that for electrons is the insulator's conduction edge less the channel's. By our own rule, the glass's valence edge passes over one filled level for every 20 anions, which in oxides usually puts it 0.2 to 0.7 eV under the highest, and with nitrogen can put it further. Its conduction edge passes over up to as many empty levels that are spread over fewer than ten atoms.", "run_times": ["r²SCAN and HSE06 on the channel in our DFT code, 2 runs (3 to 12 atoms): 22 to 28 s each on 16 vCPUs (AMD EPYC, Intel Xeon).", "melt, quench and vibrations of the glass with PET-MAD, 6 runs (116 atoms): 928 to 2,333 s each on 4 vCPUs (AMD EPYC, Intel Xeon).", "r²SCAN relaxation of the glass in our DFT code, 6 runs (116 atoms): 116 to 770 s each on 16 vCPUs (AMD EPYC, Intel Xeon).", "levels of the glass in our DFT code, once with HSE06 and twice with dielectric-dependent PBE0, 6 runs (116 atoms): 387 to 1,150 s each on 16 vCPUs (AMD EPYC, Intel Xeon).", "melt and quench of the film with PET-MAD, 16 runs (128 atoms): 1,965 to 2,548 s each on 4 vCPUs (AMD EPYC).", "relaxation of the sheet on the film with PET-MAD and D3, 16 runs (164 atoms): 379 to 715 s each on 4 vCPUs (AMD EPYC).", "r²SCAN+rVV10 relaxation of the stack in our DFT code, 16 runs (164 atoms): 47 to 336 s each on 16 vCPUs (AMD EPYC, Intel Xeon)."]}